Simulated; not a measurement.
{"formula": "Nb2Te4O13", "space_group": "P-1", "property": "Bader charges", "method": {"name": "r²SCAN, with Bader's analysis of the density", "program": "our DFT code", "known_error": "In our tests on over 100 crystals, our DFT code's and VASP's mean charges of an element differed by 0.01 e in the median, and by about 0.3 e at most, in perchlorates, where our DFT code's match a calculation with all the electrons."}, "notes": ["Sites are numbered by element in the order of the structure's list, and are given only where an element's atoms differ by 0.05 e or more.", "A Bader charge is not an oxidation state: in a salt it's usually smaller, and in an alloy it also counts how the atoms share the space.", "Our own script averages the atoms' charges, and gives any maximum of the density on a bond between two like atoms of a non-metal or metalloid to those atoms.", "The values leave out spin–orbit coupling.", "The remaining notes are on the crystal's structure and ground state.", "In a wide-gap oxide of Ti, V, Nb, Ta, Mo or W, the gap in r²SCAN is typically 0 to 15% below the measured edge of absorption, by our tests."], "structure": {"cell": {"a": 7.586, "b": 12.783, "c": 12.829, "alpha": 115.98, "beta": 90.2, "gamma": 90.25}, "sites": [["Nb", "2i", 0.1051, 0.2815, 0.4652], ["Nb", "2i", 0.1426, 0.7991, 0.9626], ["Nb", "2i", 0.3577, 0.2076, 0.0486], ["Nb", "2i", 0.3943, 0.7028, 0.5269], ["Te", "2i", 0.0505, 0.2353, 0.7122], ["Te", "2i", 0.1223, 0.4677, 0.2988], ["Te", "2i", 0.1281, 0.9859, 0.7988], ["Te", "2i", 0.2006, 0.5469, 0.0101], ["Te", "2i", 0.2875, 0.9468, 0.4813], ["Te", "2i", 0.3747, 0.5523, 0.724], ["Te", "2i", 0.3786, 0.0504, 0.2412], ["Te", "2i", 0.473, 0.2675, 0.8097], ["O", "2i", 0.0397, 0.5098, 0.1004], ["O", "2i", 0.0579, 0.424, 0.6212], ["O", "2i", 0.0631, 0.9286, 0.1102], ["O", "2i", 0.1056, 0.3826, 0.3856], ["O", "2i", 0.1125, 0.8791, 0.8687], ["O", "2i", 0.1255, 0.8994, 0.3511], ["O", "2i", 0.1258, 0.2454, 0.0712], ["O", "2i", 0.1281, 0.7536, 0.561], ["O", "2i", 0.1345, 0.1909, 0.5587], ["O", "2i", 0.1343, 0.7029, 0.0576], ["O", "2i", 0.1891, 0.1427, 0.3301], ["O", "2i", 0.1903, 0.641, 0.8234], ["O", "2i", 0.1916, 0.1393, 0.7529], ["O", "2i", 0.2911, 0.3409, 0.768], ["O", "2i", 0.3129, 0.5637, 0.3861], ["O", "2i", 0.3203, 0.0641, 0.8979], ["O", "2i", 0.3522, 0.6158, 0.6189], ["O", "2i", 0.3668, 0.1177, 0.136], ["O", "2i", 0.3731, 0.3295, 0.5016], ["O", "2i", 0.3736, 0.5991, 0.1476], ["O", "2i", 0.3811, 0.7946, 0.4333], ["O", "2i", 0.3759, 0.8316, 0.9937], ["O", "2i", 0.396, 0.3086, 0.9623], ["O", "2i", 0.4337, 0.8496, 0.6748], ["O", "2i", 0.4373, 0.3495, 0.1906], ["O", "2i", 0.4456, 0.9986, 0.4022]], "relaxed_in": "r²SCAN", "starting_structure": "a measured one from the Crystallography Open Database"}, "values": {"mean_charges_e": {"Nb": 2.92, "Te": 2.46, "O": -1.21}, "charges_of_unlike_sites_e": {"Te1": 2.44, "Te2": 2.51, "Te3": 2.51, "Te4": 2.4, "Te5": 2.41, "Te6": 2.5, "Te7": 2.51, "Te8": 2.39, "O1": -1.21, "O2": -1.24, "O3": -1.22, "O4": -1.21, "O5": -1.19, "O6": -1.25, "O7": -1.13, "O8": -1.14, "O9": -1.22, "O10": -1.23, "O11": -1.21, "O12": -1.25, "O13": -1.22, "O14": -1.21, "O15": -1.23, "O16": -1.22, "O17": -1.21, "O18": -1.2, "O19": -1.13, "O20": -1.23, "O21": -1.21, "O22": -1.14, "O23": -1.23, "O24": -1.22, "O25": -1.23, "O26": -1.22}, "mean_basin_volumes_Å3": {"Nb": 9.1, "Te": 17.2, "O": 14.8}}, "ground_state": {"method": "r²SCAN", "program": "our DFT code", "energy_above_hull_meV_per_atom": 0, "magnetic_order": "none"}, "run_times": {"this_property": ["Our DFT code, r²SCAN single point with Bader charges (76 atoms, 45 k-points): 1.9 min on 16 vCPUs (AMD EPYC)."]}}